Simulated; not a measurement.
{"formula": "Ti5Nb2Au", "space_group": "I4/mmm", "property": "altermagnetism and spin splitting", "method": {"name": "r²SCAN", "program": "dft", "known_error": "Its classing of a given order agreed with a second analysis for all 137 antiferromagnets in our tests, so it is as sure as the calculated order and structure."}, "notes": ["The values leave out spin–orbit coupling.", "The remaining notes are on the crystal's structure and ground state.", "r²SCAN can give a metal moments that are too large, or that the real one lacks, and can choose the wrong order."], "caution": "The crystal's structure or ground state is in some doubt; see the notes after the results.", "structure": {"cell": {"a": 6.499, "c": 6.447}, "sites": [["Ti", "2a", 0, 0, 0], ["Ti", "8f", 0.25, 0.25, 0.25], ["Nb", "4c", 0, 0.5, 0], ["Au", "2b", 0, 0, 0.5]], "relaxed_in": "r²SCAN", "starting_structure": "a calculated one from the Alexandria database"}, "values": {"is_altermagnet": false, "largest_spin_moment_within_a_sphere_μB": 1.0}, "ground_state": {"method": "r²SCAN", "program": "dft", "energy_above_hull_meV_per_atom": 93, "magnetic_order": "antiferromagnetic"}, "notes_on_the_results": {"notes": ["In the calculated order, spins are opposed in half of the Ti1–Ti1 pairs at 5.61 Å and in all at 6.45 Å. An element's sites are numbered as they come in the structure. The real crystal's pattern can be another.", "It isn't an altermagnet, since a translation takes one spin's atoms to the other's, which makes the two spins' bands the same at every k-point. None of the orders that were searched is one.", "The remaining notes are on the crystal's structure and ground state.", "In its magnetic order, a distortion shifts atoms by up to 0.03 Å, which is averaged out in the structure that is given."]}}